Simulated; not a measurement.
{"material": "amorphous SiO₂/largely crystalline HfO₂ with an oxide layer of 75% Al and 25% Y", "family": "dipole layers between amorphous silica and largely crystalline hafnia", "design": {"dopant": "Al", "codopant": "Y", "share": 25}, "added_cations_1e14_per_cm2": {"Al": 5.44, "Y": 1.81}, "method": "Learned potentials made this structure. NEP89 quenched the two films, and PET-MAD relaxed them, and then, with every mass set to 25 u, melted the middle of the stack at 5000 K, held it at 3200 K for 4.5 ps, cooled it to 1400 K in 9 ps and then to 100 K, and relaxed it. r²SCAN at 500 eV (PAW, Γ point, dipole correction) then relaxed it for up to 12 steps, towards 0.12 eV/Å. Atoms tagged 0 stayed where the potentials put them, and those tagged 2 moved as one body. The undoped stacks' and crystalline oxides' values were calculated beforehand in the DFT code, with the same PAW files. A threshold shift is the vacuum step of a blank, which is the same stack with a layer of HfO₂, less this stack's.", "check_against_measurements": "This method missed its check: for six elements, differences between mean shifts were 0.32 V off, where 0.25 was allowed and predicting no change gives 0.44. That supports a large change's direction, and not its size. The other quantities are unchecked. Measured with Al alone, in other stacks: +40 mV for each 10¹⁴/cm² (Suarez-Segovia et al., IEEE Electron Device Letters), and +0.12 V for 0.56 nm of its oxide (Zheng et al., IEEE Transactions on Electron Devices, 2022). Measured with Y alone, in other stacks: −0.14 V for 0.1 nm of its oxide, and −0.22 V for 0.7 nm (Zheng et al., IEEE Transactions on Electron Devices, 2022).", "limits": "There is no silicon channel, gate metal or fixed charge, and the layer was put at the interface by hand. The potentials have no explicit long-range electrostatics. PET-MAD's energies favour large dipoles more than r²SCAN's do, so it probably exaggerates differences between layers. The slab's free faces can set its gap. The melt's height is fixed by an assumed volume for each oxide, which the added thickness mostly repeats.", "note": "This is one small glass. Its step scatters from glass to glass by 0.6 to 1.2 V, depending on the layer, so only the mean of many is a prediction. A state's shares are as the DFT code divides it among the atoms, and another division would give other shares.", "zero_of_the_shifts": "The blank only adds HfO₂ to HfO₂, which should shift nothing, yet its vacuum step lies 0.26 ± 0.05 V from that of the stack with no layer, for an unknown cause. So the zero of these shifts is unsure by about that much, and those from the blank were mostly more negative than the measured ones. This layer's mean shift is negative from the blank and positive from the stack with no layer, so the calculation doesn't show which way it moves a threshold.", "threshold_shift_of_all_cells_V": {"mean": -0.074, "standard_error": 0.081, "cells": 128, "mean_from_the_stack_with_no_layer": 0.19}, "r2SCAN": {"vacuum_step_hafnia_less_silica_eV": -0.789, "slab_gap_eV": 3.836, "highest_filled_state_shares": {"Si": 0.0, "O": 0.96, "Hf": 0.04, "Al": 0.0, "Y": 0.0}, "lowest_empty_state_shares": {"Si": 0.02, "O": 0.44, "Hf": 0.5, "Al": 0.03, "Y": 0.02}, "threshold_shift_V": -1.064, "largest_force_left_eV_per_angstrom": 0.116, "dopants": {"Al": {"effective_coordination_number": 3.88, "oxygen_bond_angstrom": 1.776, "share_of_its_oxygens_on_Si": 0.43, "share_of_its_oxygens_on_Hf": 0.62}, "Y": {"effective_coordination_number": 5.37, "oxygen_bond_angstrom": 2.297, "share_of_its_oxygens_on_Si": 0.75, "share_of_its_oxygens_on_Hf": 0.33}}, "Si_O_Si_bridges": 40, "oxygens_on_one_Si": 16, "O_O_bonds": 0}, "structure_from_the_learned_potentials": {"cell_angstrom": [10.5, 10.5, 29.0], "elements": "Si Si Si O O O O O Si O O O O O O O O O Si O Si O O O Si O O O O O Si O Si O O Si Si O Si Si Si O O O Si O O O Si O O Si O Si Si O O O O O O O O Si O O O Si Si O Si Si Hf O O Hf Hf O Hf O O O O O O Hf O Hf O Hf Hf O O Hf Hf O O O O Hf O O Hf O O O O Hf Hf Hf O Hf O O O O O Hf O O O O O Hf O Hf Hf O Hf O O O Hf O Hf O O O O O Hf O O O Al O O Al Y O O O Al O O Al O Y O O O Al Al O", "tags": "10100011001001011011010010101011010110001111011001101101000110010101100012212221222112122222121212221112112111221111212111212122111122222121112111111111111111111111", "positions_angstrom": [[4.928, 6.671, 11.189], [5.356, 6.507, 6.051], [5.329, 1.891, 9.481], [4.18, 5.397, 5.89], [1.628, 4.806, 5.819], [1.114, 8.47, 7.985], [3.161, 1.988, 12.488], [9.14, 1.712, 12.844], [8.049, 5.33, 6.263], [6.78, 2.412, 8.716], [0.012, 10.033, 12.626], [6.089, 2.103, 6.199], [2.906, 4.525, 8.115], [3.852, 7.283, 15.198], [0.042, 10.028, 6.187], [7.676, 0.136, 14.598], [4.028, 5.441, 10.529], [6.75, 5.894, 5.458], [2.922, 5.604, 9.335], [4.092, 7.538, 12.223], [1.043, 8.726, 6.393], [5.465, 7.716, 10.022], [2.514, 9.02, 5.834], [9.442, 9.755, 8.519], [0.603, 1.697, 9.709], [4.476, 9.098, 7.737], [2.638, 9.958, 12.105], [7.927, 3.803, 6.772], [6.493, 7.846, 17.436], [8.487, 1.21, 6.968], [0.287, 4.737, 10.642], [2.043, 1.107, 10.163], [0.017, 8.71, 9.143], [0.282, 5.185, 12.21], [3.513, 2.834, 6.178], [1.955, 10.358, 16.364], [9.335, 0.405, 11.892], [0.571, 7.324, 5.733], [4.574, 1.642, 6.551], [4.758, 7.742, 8.571], [8.142, 1.689, 14.094], [9.879, 0.956, 10.486], [4.626, 0.677, 10.536], [6.736, 2.412, 13.853], [0.358, 5.767, 6.172], [0.627, 3.206, 10.276], [0.887, 9.017, 10.439], [5.62, 6.753, 7.634], [9.351, 6.058, 8.698], [1.486, 5.654, 10.058], [9.338, 4.996, 9.926], [4.083, 9.208, 6.157], [5.232, 3.051, 10.572], [1.105, 6.141, 13.244], [9.804, 0.37, 7.391], [9.597, 7.441, 9.481], [4.896, 7.964, 5.432], [0.142, 5.61, 7.793], [4.504, 1.344, 8.155], [7.938, 10.112, 11.879], [2.618, 5.543, 13.44], [0.369, 1.413, 8.095], [4.37, 0.25, 5.733], [3.672, 5.773, 14.68], [9.456, 5.36, 5.436], [1.272, 7.721, 12.776], [3.315, 7.041, 8.738], [1.19, 9.131, 11.993], [3.188, 0.852, 11.282], [8.207, 6.273, 7.584], [3.06, 4.377, 6.491], [7.349, 2.369, 7.18], [8.125, 7.109, 18.66], [9.931, 5.239, 23.512], [6.435, 8.046, 23.567], [8.158, 0.633, 19.276], [1.185, 9.197, 23.136], [9.933, 10.489, 23.513], [8.182, 3.946, 23.141], [8.959, 2.258, 15.341], [1.183, 7.727, 21.746], [1.182, 5.203, 21.554], [2.932, 5.239, 23.507], [4.892, 3.771, 18.905], [0.416, 0.017, 15.811], [2.933, 1.363, 22.037], [8.024, 6.12, 14.212], [8.185, 9.196, 23.14], [6.43, 2.796, 23.568], [6.432, 1.36, 22.042], [1.183, 3.947, 23.135], [8.181, 2.475, 21.754], [4.622, 1.634, 17.227], [2.934, 6.613, 22.037], [4.542, 3.74, 16.979], [4.692, 10.452, 21.555], [6.493, 6.623, 19.889], [2.934, 8.049, 23.563], [4.688, 5.203, 21.556], [4.684, 3.947, 23.138], [0.835, 6.096, 17.515], [3.046, 4.79, 15.836], [1.118, 2.161, 19.023], [8.184, 7.726, 21.751], [7.615, 0.762, 17.258], [6.398, 3.377, 16.383], [8.182, 5.2, 21.557], [4.448, 8.129, 17.119], [8.252, 3.365, 17.126], [1.003, 4.495, 16.439], [4.686, 7.727, 21.749], [9.931, 1.361, 22.04], [2.908, 6.308, 19.893], [2.031, 3.898, 18.21], [8.324, 9.199, 18.612], [10.378, 3.897, 19.71], [8.182, 10.451, 21.558], [5.569, 1.184, 15.39], [6.432, 5.237, 23.514], [10.028, 1.158, 19.842], [8.086, 5.081, 18.403], [4.55, 6.059, 17.55], [1.182, 10.452, 21.553], [7.585, 9.298, 16.615], [9.936, 8.048, 23.563], [4.482, 0.719, 19.08], [4.687, 9.197, 23.138], [1.181, 2.476, 21.746], [1.067, 5.546, 19.374], [5.52, 9.68, 16.019], [6.296, 1.027, 19.898], [9.82, 6.604, 19.848], [6.434, 6.61, 22.041], [4.684, 2.477, 21.748], [9.932, 6.612, 22.039], [6.434, 10.487, 23.516], [2.934, 10.489, 23.506], [1.98, 0.9, 17.62], [2.931, 2.799, 23.561], [4.394, 9.34, 18.692], [4.765, 5.626, 19.471], [2.882, 1.557, 19.927], [9.934, 2.798, 23.565], [8.845, 7.594, 16.567], [9.223, 6.289, 15.396], [4.271, 2.666, 14.794], [5.316, 0.206, 13.518], [0.088, 1.715, 15.784], [4.024, 8.961, 13.789], [5.163, 5.31, 14.219], [1.319, 2.697, 14.971], [8.073, 2.739, 19.028], [6.825, 9.799, 13.18], [2.901, 0.357, 15.026], [0.421, 6.088, 14.711], [6.51, 6.464, 13.565], [6.291, 8.221, 13.64], [5.192, 3.546, 12.616], [10.436, 2.651, 17.283], [9.442, 4.723, 16.196], [6.123, 5.828, 11.933], [8.641, 4.2, 19.902], [2.748, 1.956, 14.247], [2.593, 8.939, 16.686]]}, "structure_after_r2SCAN": {"cell_angstrom": [10.5, 10.5, 29.0], "elements": "Si Si Si O O O O O Si O O O O O O O O O Si O Si O O O Si O O O O O Si O Si O O Si Si O Si Si Si O O O Si O O O Si O O Si O Si Si O O O O O O O O Si O O O Si Si O Si Si Hf O O Hf Hf O Hf O O O O O O Hf O Hf O Hf Hf O O Hf Hf O O O O Hf O O Hf O O O O Hf Hf Hf O Hf O O O O O Hf O O O O O Hf O Hf Hf O Hf O O O Hf O Hf O O O O O Hf O O O Al O O Al Y O O O Al O O Al O Y O O O Al Al O", "tags": "10100011001001011011010010101011010110001111011001101101000110010101100012212221222112122222121212221112112111221111212111212122111122222121112111111111111111111111", "positions_angstrom": [[4.95, 6.7, 11.178], [5.356, 6.507, 6.051], [5.335, 1.903, 9.47], [4.18, 5.397, 5.89], [1.628, 4.806, 5.819], [1.114, 8.47, 7.985], [3.219, 2.026, 12.437], [9.265, 1.747, 12.789], [8.049, 5.33, 6.263], [6.78, 2.412, 8.716], [0.074, 10.023, 12.611], [6.089, 2.103, 6.199], [2.906, 4.525, 8.115], [3.894, 7.381, 15.115], [0.042, 10.028, 6.187], [7.783, 0.207, 14.514], [4.037, 5.469, 10.536], [6.75, 5.894, 5.458], [2.934, 5.606, 9.336], [4.153, 7.582, 12.225], [1.043, 8.726, 6.393], [5.478, 7.736, 10.006], [2.514, 9.02, 5.834], [9.442, 9.755, 8.519], [0.666, 1.708, 9.685], [4.476, 9.098, 7.737], [2.695, 9.989, 12.05], [7.927, 3.803, 6.772], [6.606, 7.96, 17.358], [8.487, 1.21, 6.968], [0.311, 4.736, 10.623], [2.126, 1.146, 10.109], [0.017, 8.71, 9.143], [0.35, 5.17, 12.193], [3.513, 2.834, 6.178], [2.013, 10.434, 16.275], [9.42, 0.416, 11.868], [0.571, 7.324, 5.733], [4.574, 1.642, 6.551], [4.758, 7.742, 8.571], [8.252, 1.762, 14.021], [9.969, 0.946, 10.464], [4.697, 0.683, 10.526], [6.859, 2.502, 13.771], [0.358, 5.767, 6.172], [0.672, 3.217, 10.245], [0.921, 9.045, 10.403], [5.62, 6.753, 7.634], [9.351, 6.058, 8.698], [1.492, 5.671, 10.035], [9.351, 4.992, 9.925], [4.083, 9.208, 6.157], [5.181, 3.096, 10.521], [1.216, 6.155, 13.163], [9.804, 0.37, 7.391], [9.606, 7.438, 9.485], [4.896, 7.964, 5.432], [0.142, 5.61, 7.793], [4.504, 1.344, 8.155], [8.009, 10.158, 11.824], [2.73, 5.565, 13.354], [0.369, 1.413, 8.095], [4.37, 0.25, 5.733], [3.768, 5.866, 14.602], [9.456, 5.36, 5.436], [1.352, 7.721, 12.678], [3.315, 7.041, 8.738], [1.257, 9.151, 11.949], [3.248, 0.886, 11.248], [8.207, 6.273, 7.584], [3.06, 4.377, 6.491], [7.349, 2.369, 7.18], [8.278, 7.231, 18.555], [10.086, 5.402, 23.376], [6.589, 8.208, 23.432], [8.294, 0.745, 19.142], [1.339, 9.36, 23.001], [10.088, 10.652, 23.378], [8.336, 4.109, 23.006], [9.052, 2.318, 15.28], [1.338, 7.89, 21.61], [1.336, 5.365, 21.418], [3.086, 5.402, 23.372], [5.043, 3.915, 18.816], [0.467, 0.088, 15.724], [3.088, 1.526, 21.902], [8.161, 6.23, 14.052], [8.34, 9.359, 23.005], [6.584, 2.959, 23.433], [6.587, 1.523, 21.907], [1.337, 4.11, 23.0], [8.335, 2.638, 21.619], [4.698, 1.722, 17.181], [3.088, 6.776, 21.902], [4.619, 3.83, 16.913], [4.846, 10.615, 21.42], [6.646, 6.755, 19.768], [3.088, 8.212, 23.428], [4.843, 5.366, 21.42], [4.838, 4.109, 23.003], [0.932, 6.196, 17.394], [3.139, 4.875, 15.746], [1.249, 2.28, 18.92], [8.338, 7.889, 21.616], [7.599, 0.857, 17.129], [6.474, 3.438, 16.295], [8.337, 5.362, 21.422], [4.546, 8.247, 17.036], [8.35, 3.49, 17.012], [1.097, 4.593, 16.327], [4.84, 7.89, 21.614], [10.085, 1.523, 21.905], [3.056, 6.459, 19.756], [2.165, 4.002, 18.097], [8.497, 9.33, 18.447], [10.517, 4.035, 19.607], [8.337, 10.613, 21.423], [5.711, 1.294, 15.39], [6.587, 5.4, 23.379], [10.152, 1.288, 19.718], [8.237, 5.209, 18.282], [4.67, 6.173, 17.428], [1.336, 10.615, 21.418], [7.686, 9.376, 16.5], [10.091, 8.211, 23.428], [4.636, 0.783, 19.037], [4.841, 9.36, 23.003], [1.335, 2.638, 21.611], [1.216, 5.677, 19.248], [5.584, 9.768, 15.925], [6.458, 1.15, 19.786], [9.975, 6.751, 19.726], [6.589, 6.773, 21.906], [4.838, 2.64, 21.613], [10.087, 6.774, 21.904], [6.588, 10.65, 23.381], [3.089, 10.652, 23.371], [2.008, 1.026, 17.484], [3.086, 2.962, 23.426], [4.513, 9.41, 18.642], [4.912, 5.768, 19.348], [3.027, 1.67, 19.793], [10.088, 2.961, 23.43], [8.939, 7.679, 16.431], [9.334, 6.383, 15.266], [4.366, 2.722, 14.728], [5.419, 0.31, 13.474], [0.19, 1.801, 15.736], [4.112, 9.076, 13.751], [5.273, 5.4, 14.194], [1.406, 2.779, 14.896], [8.204, 2.858, 18.905], [6.895, 9.875, 13.124], [2.942, 0.413, 14.936], [0.552, 6.162, 14.637], [6.604, 6.537, 13.49], [6.374, 8.294, 13.593], [5.26, 3.597, 12.574], [10.512, 2.782, 17.202], [9.529, 4.821, 16.05], [6.165, 5.862, 11.885], [8.784, 4.317, 19.78], [2.833, 2.021, 14.194], [2.673, 9.037, 16.647]]}, "run_times": ["melt and quench of 2 cells with the learned potential PET-MAD, 64 runs (164 atoms): 2,008 to 5,995 s each on 4 vCPUs (AMD EPYC, Intel Xeon).", "r²SCAN relaxation, 128 runs (164 atoms): 88 to 833 s each on 16 vCPUs (AMD EPYC, Intel Xeon).", "HSE06 single point, 4 runs (164 atoms): 411 to 614 s each on 16 vCPUs (AMD EPYC)."]}